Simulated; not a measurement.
{"formula": "Mg2PtIrO8", "space_group": "Cmmm", "property": "Mössbauer parameters", "of": {"nucleus": "193Ir"}, "method": {"name": "r²SCAN", "program": "dft", "known_error": "These runs use the DFT code's usual PAW data, as the ground state did."}, "notes": ["The hyperfine field rests on the calculated magnetic order, leaves out its orbital and dipolar parts, which can be as large, and isn't given as a value. It has hardly been tested at this nucleus, and may be several times off.", "Spin–orbit coupling is left out, which can move the gradients at and beside Pt and Ir. In our tests it moved some heavy elements' by next to nothing, and Bi's in Bi₂Se₃ by over half.", "The gradients are those of the magnetic state, whose order, uneven filling of the orbitals or slight distortion can give a site a gradient or an asymmetry that the structure's symmetry forbids.", "The remaining notes are on the crystal's structure and ground state.", "Without a U, r²SCAN can turn an insulating oxide or halide with moments into a metal.", "r²SCAN can give a metal moments that are too large, or that the real one lacks, and can choose the wrong order."], "caution": "The crystal's structure or ground state is in some doubt; see the notes after the results.", "values": {"sites": {"Ir": {"isomer_shift_mm_per_s": 1.34, "quadrupole_splitting_mm_per_s": -3.06, "Vzz_1e21_V_per_m2": -19.8, "asymmetry": 0.1, "Vzz_axis": "along c", "contact_hyperfine_field_T": null}}}, "structure": {"cell": {"a": 6.42, "b": 6.58, "c": 6.187}, "sites": [["Mg", "4k", 0, 0, 0.2472], ["Pt", "2b", 0.5, 0, 0], ["Ir", "2c", 0.5, 0, 0.5], ["O", "4g", 0.2047, 0, 0], ["O", "4h", 0.2154, 0, 0.5], ["O", "8n", 0, 0.3136, 0.2547]], "relaxed_in": "r²SCAN", "starting_structure": "a calculated one from the Alexandria database"}, "ground_state": {"method": "r²SCAN", "program": "dft", "energy_above_hull_meV_per_atom": 93, "magnetic_order": "antiferromagnetic", "kind_of_order_is_decided_in_this_method": false}, "notes_on_the_results": {"notes": ["The parameters are for atoms at rest. Velocities are for the γ ray of 73 keV. The splitting has the sign of eQVzz, for the ground level's tabulated quadrupole moment Q of +751 mb (Stone, IAEA, INDC(NDS)-0833, 2021).", "At Ir the calculation gives a contact hyperfine field of size 15.8 T.", "By Löwdin's projections in the DFT code, Ir's d orbitals hold 6.55 electrons, and dxy + dx²−y² − (dxz + dyz)/2 − dz² is −0.21, with z along the axis of Vzz. These counts move charge from anions to cations, so they compare only between sites with like neighbours, and to about 0.03 electron. A positive imbalance makes Vzz more positive, but uneven p orbitals, which aren't counted, often outweigh it.", "The isomer shift is against Ir metal, from the density at the nucleus by a straight line that is fitted to the measured shifts of 7 sites. So few sites make the known error itself unsure, and five of them are complex ions, which we calculated in salts of our own choice.", "The remaining notes are on the crystal's structure and ground state.", "The magnetic order is undecided, since the lowest states are too close to rank with confidence."]}, "run_times": {"this_property": ["r²SCAN single point with electric field gradients (24 atoms, 700 k-points, spin-polarised): 1.7 min on 16 vCPUs (Intel Xeon).", "r²SCAN single point with electric field gradients on a coarser k-mesh as a check (24 atoms, 320 k-points, spin-polarised): 83 s on 16 vCPUs (Intel Xeon).", "r²SCAN single point (24 atoms, 320 k-points, spin-polarised): 65 s on 16 vCPUs (AMD EPYC).", "Together these used 66 vCPU-minutes."]}}